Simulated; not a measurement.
{"formula": "KLiPbCl4", "space_group": "P2_1/m", "property": "electric field gradients and quadrupole couplings", "method": {"name": "r²SCAN+rVV10", "program": "dft", "known_error": "In our tests on 74 crystals, 83 quadrupole couplings of various elements lay typically 10% from the measured ones, and within 25% four times in five, though small ones can be far off."}, "notes": ["The gradients are for atoms at rest. Vzz is the tensor's principal value of largest size. A coupling is the size of eQVzz/h, for the isotope's tabulated quadrupole moment Q (Stone, IAEA, INDC(NDS)-0833, 2021). A site's number counts its element's sites in the structure's order.", "Spin–orbit coupling is left out, which can move the gradients at and beside Pb. In our tests it moved some heavy elements' by next to nothing, and Bi's in Bi₂Se₃ by over half.", "We haven't compared a gradient at Pb with measurement, so the known error doesn't cover it.", "The remaining notes are on the crystal's structure and ground state.", "Without spin–orbit coupling, the gap in r²SCAN+rVV10 of a halide of Tl or Pb is typically about 10% too narrow.", "With spin–orbit coupling a gap in r²SCAN+rVV10 is usually too narrow, so it needn't be nearer the real one than the gap without."], "structure": {"cell": {"a": 6.677, "b": 6.757, "c": 8.473, "beta": 108.54}, "sites": [["K", "2e", 0.2399, 0.25, 0.435], ["Li", "2e", 0.7253, 0.25, 0.807], ["Pb", "2e", 0.272, 0.25, 0.9415], ["Cl", "2e", 0.93, 0.25, 0.6377], ["Cl", "2e", 0.9281, 0.25, 0.0822], ["Cl", "4f", 0.5139, 0.4957, 0.2368]], "relaxed_in": "r²SCAN+rVV10", "starting_structure": "a calculated one from the Alexandria database"}, "values": {"sites": {"K": {"Vzz_1e21_V_per_m2": -1.02, "asymmetry": 0.59, "isotope": "39K", "quadrupole_coupling_size_MHz": 1.49, "highest_NQR_line_MHz": 0.788}, "Li": {"Vzz_1e21_V_per_m2": -0.027, "asymmetry": 0.51, "isotope": "7Li", "quadrupole_coupling_size_MHz": 0.026, "highest_NQR_line_MHz": 0.014}, "Pb": {"Vzz_1e21_V_per_m2": 17.0, "asymmetry": 0.29}, "Cl1": {"Vzz_1e21_V_per_m2": 4.02, "asymmetry": 0.49, "Vzz_axis": "at 84° to its shortest bond (to Li)", "isotope": "35Cl", "quadrupole_coupling_size_MHz": 7.94, "highest_NQR_line_MHz": 4.13}, "Cl2": {"Vzz_1e21_V_per_m2": 2.68, "asymmetry": 0.04, "Vzz_axis": "at 87° to its shortest bond (to Li)", "isotope": "35Cl", "quadrupole_coupling_size_MHz": 5.29, "highest_NQR_line_MHz": 2.64}, "Cl3": {"Vzz_1e21_V_per_m2": -4.56, "asymmetry": 0.32, "Vzz_axis": "towards a neighbouring Li", "isotope": "35Cl", "quadrupole_coupling_size_MHz": 9.0, "highest_NQR_line_MHz": 4.58}}}, "ground_state": {"method": "r²SCAN+rVV10", "program": "dft", "energy_above_hull_meV_per_atom": 44, "magnetic_order": "none"}, "notes_on_the_results": {"notes": ["By Löwdin's projections, Cl1's p orbital along the axis of Vzz holds 1.81 electrons, and the two across it 1.93 each on average; Cl2's p orbital along the axis of Vzz holds 1.82 electrons, and the two across it 1.91 each on average; Cl3's p orbital along the axis of Vzz holds 1.93 electrons, and the two across it 1.84 each on average. These counts move charge from anions to cations, so they compare only between sites with like neighbours, and to about 0.03 electron. In our tests an imbalance of under 0.2 electron followed the gradient poorly."]}, "run_times": {"this_property": ["r²SCAN+rVV10 single point with electric field gradients (14 atoms, 120 k-points): 15 s on 16 vCPUs (Intel Xeon).", "r²SCAN+rVV10 single point (14 atoms, 120 k-points): 13 s on 16 vCPUs (Intel Xeon).", "Together these used 7.5 vCPU-minutes."]}}